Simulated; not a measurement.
{"material": "Fd-3m TiW(110) [bcc (110)] on Pm-3m YZn(110)", "family": "joints between two conductors", "design": {"substrate": "YZn", "film": "TiW", "fit": 1}, "method": "One abrupt interface between two stoichiometric slabs in vacuum, at 0 K, with the film strained to the substrate. Indices are on the axes of each space group's standard setting. Each crystal was relaxed beforehand in r²SCAN+rVV10 in VASP. The learned potential PET-MAD ranked its faces and endings, and with D3 chose the arrangement, and but for magnetic metals and some other magnets set the film's thinning and inner displacements and each slab's far face, which DFT holds as they are. r²SCAN+rVV10 in our DFT code (PAW, 480 eV, dipole correction) relaxed up to 6 Å on each side of the interface, and the same atoms of each slab alone, for up to three pairs of endings. The values are those of the pair with the highest work of separation less the cost of its two cuts, which is the potential's less what the bare slabs gain in DFT.", "check_against_measurements": {"summary": "The works were compared with published values for 30 pairs. The 6 pairs of solid elements, whose values rest on estimated surface energies, were 0.27 J/m² off (root mean square), but the 24 of a metal on a carbide, nitride or boride, mostly measured as liquid drops and then raised by 28% (the median by which the solid metals' calculated surface energies exceed their liquids' measured surface tensions), were 1.3 J/m² too high on average, and their differences hardly beat predicting none (1.15 against 1.26 J/m²). The work functions of 41 faces, nearly all of elements, were 0.31 eV off, and 0.11 eV too low on average. Works between other compounds, and the distance, are unchecked. About a fifth of the library was added after this comparison: most of its magnets, ordered alloys and semimetals, every crystal of over 24 atoms, and those with Pr, Nd or a noble gas.", "properties": {"work of separation": {"bar": "missed, with an error in a change of 1.18 J/m², against a bar of 0.45 and 1.44 for predicting no change", "least_change_taken_as_resolved": "1.45 J/m²"}, "contact potential": {"bar": "missed, with an error in a change of 0.41 eV, against a bar of 0.30 and 0.82 for predicting no change", "least_change_taken_as_resolved": "0.45 eV"}}}, "warnings": ["TiW is a small ordered cell, which stands for a crystal whose mixed atoms are usually disordered.", "Nothing tests how far the two crystals would react in time, or whether this interface could be grown. Other faces, endings or oxygen contents can give very different values."], "substrate": {"formula": "YZn", "space_group": "Pm-3m", "lattice_lengths_A": [3.553, 3.553, 3.553], "face": "(110)", "cells_in_the_ending": 1, "outer_planes_before_relaxing": "YZn, YZn at 2.5 Å", "on_the_relaxed_bare_face": "each element's outermost atom lies at a depth of 0.0 Å for Y and 0.1 Å for Zn", "bare_work_function_eV": 3.72}, "film": {"formula": "TiW", "space_group": "Fd-3m", "lattice_lengths_A": [6.341, 6.341, 6.341], "face": "(110)", "cells_in_the_ending": 1, "outer_planes_before_relaxing": "Ti₂W₂, Ti₂W₂ at 2.2 Å", "on_the_relaxed_bare_face": "each element's outermost atom lies at a depth of 0.0 Å for Ti and 0.2 Å for W", "note": "The lattice lengths are the unstrained crystal's, and the bare levels the strained film's.", "bare_work_function_eV": 4.71}, "fit": "2 cells of TiW(110) on 3 of YZn(110), with [001] along [1-11], in 53.6 Å² and 78 atoms; the film is strained by −2.9% and −2.9% in the plane and +3.3% along its normal", "values": {"work_of_separation_J_per_m2": 3.13, "shortest_distance_across_A": 2.74, "contact_potential_eV": 0.99}, "standard_errors": {}, "definitions": {"work_of_separation_J_per_m2": "The energy to part the interface into two relaxed slabs, with the film still strained.", "shortest_distance_across_A": "The shortest distance between an atom of the substrate and one of the film.", "contact_potential_eV": "The film's work function less the substrate's, on the bare faces that join."}, "search": ["the learned potential PET-MAD, with D3's dispersion, relaxed 32 placings, and has a work of separation of 3.31 J/m² for this one", "YZn ends, before relaxing and in one cell of its face, in YZn, YZn at 2.5 Å", "TiW ends, before relaxing and in one cell of its face, in Ti₂W₂, Ti₂W₂ at 2.2 Å", "TiW's indices are on its ordered cell's axes, and its (110) is the (110) face of its parent bcc"], "other_endings": [], "bonding": "shortest distance across 2.74 Å (W–Zn, the film's atom first); contacts within 1.17 times their covalent radii and 0.7 Å of both atoms' shortest: W–Zn 7.5 per nm² at 2.74–2.83 Å, Ti–Zn 11.2 per nm² at 2.78–3.15 Å, Ti–Y 7.5 per nm² at 3.02–3.10 Å, W–Y 9.3 per nm² at 3.08–3.42 Å", "structure": {"cell_A": [[3.553, 5.025, 0.0], [-7.106, 5.025, 0.0], [0.0, 0.0, 38.4]], "symbols": "Y Zn Y Zn Y Zn Y Zn Y Zn Y Zn Y Zn Y Zn Y Zn Y Zn Y Zn Y Zn Y Zn Y Zn Y Zn Ti Ti W W Ti Ti W W Ti Ti W W Ti Ti W W Ti Ti W W Ti Ti W W Ti Ti W W Ti Ti W W Ti Ti W W Ti Ti W W Ti Ti W W Ti Ti W W", "substrate_atoms": 30, "positions_from_the_learned_potential_A": [[-3.56, 5.02, 7.13], [-1.78, 7.53, 7.19], [-3.55, 7.53, 9.63], [-1.77, 5.02, 9.58], [-3.55, 5.02, 12.12], [-1.78, 7.54, 12.12], [-3.55, 7.48, 14.72], [-1.77, 5.04, 14.57], [-3.66, 4.73, 17.03], [-2.23, 7.44, 17.48], [-3.56, 10.04, 7.13], [-5.33, 7.53, 7.19], [0.0, 2.51, 9.63], [-5.33, 5.02, 9.58], [0.0, 0.0, 12.12], [1.78, 2.51, 12.12], [0.01, 2.58, 14.73], [-5.37, 5.03, 14.53], [3.54, 5.03, 17.04], [1.75, 2.55, 17.39], [-0.0, 5.02, 7.13], [-1.78, 2.51, 7.19], [0.0, 7.53, 9.63], [1.78, 5.02, 9.58], [0.0, 5.02, 12.12], [-1.78, 2.51, 12.12], [-3.54, 2.52, 14.53], [1.81, 5.03, 14.56], [0.03, 5.37, 17.08], [-1.38, 2.63, 17.46], [3.47, 5.07, 31.26], [0.78, 5.05, 31.27], [-0.99, 2.54, 31.07], [1.68, 2.54, 31.06], [-0.1, 3.81, 28.9], [0.79, 1.29, 28.9], [2.57, 3.81, 28.94], [1.67, 6.31, 28.94], [3.45, 5.05, 26.62], [0.79, 5.07, 26.63], [-0.99, 2.54, 26.62], [1.68, 2.55, 26.62], [-0.1, 3.8, 24.32], [0.79, 1.3, 24.31], [2.56, 3.8, 24.32], [1.68, 6.32, 24.32], [3.46, 5.06, 22.02], [0.78, 5.05, 22.02], [-0.99, 2.55, 22.0], [1.68, 2.55, 21.98], [-0.09, 3.77, 19.67], [0.79, 1.29, 19.7], [2.58, 3.83, 19.73], [1.64, 6.25, 19.76], [-0.09, 7.59, 31.26], [-2.77, 7.56, 31.27], [-4.54, 5.05, 31.07], [-1.87, 5.06, 31.06], [-3.65, 6.32, 28.9], [-2.77, 3.8, 28.9], [-0.98, 6.32, 28.94], [-1.88, 8.82, 28.94], [-0.1, 7.57, 26.62], [-2.76, 7.58, 26.63], [-4.54, 5.06, 26.62], [-1.88, 5.06, 26.62], [-3.66, 6.31, 24.31], [-2.76, 3.81, 24.31], [-0.99, 6.31, 24.32], [-1.88, 8.83, 24.32], [-0.1, 7.58, 22.02], [-2.76, 7.57, 22.01], [-4.53, 5.08, 22.0], [-1.88, 5.05, 22.01], [-3.68, 6.35, 19.65], [-2.72, 3.76, 19.73], [-1.01, 6.32, 19.79], [-5.41, 3.85, 19.76]], "relaxed_positions_A": [[-3.56, 5.02, 7.13], [-1.78, 7.53, 7.19], [-3.55, 7.53, 9.63], [-1.77, 5.02, 9.58], [-3.55, 5.02, 12.12], [-1.78, 7.54, 12.12], [-3.56, 7.45, 14.71], [-1.77, 5.02, 14.56], [-3.64, 4.65, 17.06], [-2.21, 7.4, 17.46], [-3.56, 10.04, 7.13], [-5.33, 7.53, 7.19], [0.0, 2.51, 9.63], [-5.33, 5.02, 9.58], [0.0, 0.0, 12.12], [1.78, 2.51, 12.12], [0.01, 2.56, 14.71], [-5.38, 5.0, 14.52], [3.54, 5.0, 17.05], [1.75, 2.54, 17.41], [-0.0, 5.02, 7.13], [-1.78, 2.51, 7.19], [0.0, 7.53, 9.63], [1.78, 5.02, 9.58], [0.0, 5.02, 12.12], [-1.78, 2.51, 12.12], [-3.55, 2.51, 14.5], [1.81, 4.99, 14.53], [0.03, 5.36, 17.06], [-1.33, 2.61, 17.49], [3.47, 5.09, 31.28], [0.79, 5.07, 31.29], [-0.98, 2.56, 31.09], [1.69, 2.56, 31.08], [-0.09, 3.83, 28.92], [0.79, 1.3, 28.92], [2.58, 3.83, 28.96], [1.68, 6.32, 28.96], [3.46, 5.07, 26.65], [0.8, 5.08, 26.65], [-0.98, 2.56, 26.65], [1.69, 2.57, 26.65], [-0.09, 3.81, 24.34], [0.8, 1.32, 24.32], [2.58, 3.82, 24.33], [1.69, 6.33, 24.33], [3.47, 5.08, 22.04], [0.78, 5.07, 22.04], [-0.98, 2.57, 22.04], [1.69, 2.57, 22.02], [-0.07, 3.79, 19.66], [0.77, 1.28, 19.73], [2.59, 3.86, 19.77], [1.64, 6.25, 19.78], [-0.08, 7.6, 31.28], [-2.76, 7.58, 31.29], [-4.53, 5.07, 31.09], [-1.86, 5.07, 31.08], [-3.64, 6.34, 28.92], [-2.76, 3.82, 28.92], [-0.97, 6.34, 28.96], [-1.87, 8.84, 28.96], [-0.1, 7.58, 26.65], [-2.75, 7.6, 26.65], [-4.54, 5.07, 26.65], [-1.87, 5.08, 26.65], [-3.65, 6.33, 24.33], [-2.75, 3.83, 24.33], [-0.98, 6.33, 24.34], [-1.87, 8.85, 24.34], [-0.09, 7.59, 22.06], [-2.74, 7.59, 22.02], [-4.52, 5.1, 22.03], [-1.87, 5.07, 22.05], [-3.67, 6.38, 19.63], [-2.69, 3.78, 19.79], [-0.99, 6.38, 19.79], [-5.4, 3.86, 19.77]], "largest_force_eV_per_A": 0.022}, "run_times": ["structure search with the learned potential PET-MAD and D3 (78 atoms): 115 s on 16 vCPUs (AMD EPYC).", "r²SCAN+rVV10 relaxation of a slab in our DFT code, 3 runs (30 to 78 atoms): 35 to 192 s each on 16 vCPUs (Intel Xeon).", "r²SCAN+rVV10 single point of a slab in our DFT code, 3 runs (30 to 78 atoms): 44 to 316 s each on 16 vCPUs (Intel Xeon)."]}